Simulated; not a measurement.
{"formula": "SrCuSb", "space_group": "P-6m2", "property": "orbital make-up of the electronic states", "method": {"name": "r²SCAN+rVV10, with Löwdin's projections of the states", "program": "our DFT code", "known_error": "In our tests on 61 crystals, our DFT code and VASP agreed within 0.05 eV on a centre and 1 point on a share nine times in ten, but another choice of orbitals often changes a share by 10 to 60% of itself, and typically moves a centre by 0.1 eV, or by 0.3 for an early metal's d and 0.7 for a metal's p."}, "notes": ["Our DFT code projects the states on free atoms' orbitals, made orthogonal by Löwdin's method, and our own script averages over energy, so counts and shares are approximate.", "A shell's centre is the mean energy of the middle 80% of its filled states, over all its element's atoms, and its marks are the means around their 10% and 90% points. Its count includes its share of the bonds, so a formally empty shell has one too.", "Energies are from the Fermi level, and states are counted down to −12 eV, or −17 for Sb 5s and Sb 5p. A shell may have gaps between its marks, so its centre is a mean and needn't be a level. Weight in a distant band can pull a mark far out, and the centre too.", "Densities of states are of both spins, and are converged to about 5%, except beside narrow peaks and in dips. Those at the Fermi level are averaged over about 0.1 eV, so beside a steep edge they take in its tail.", "The rest of the states lies in shells that aren't named, such as most elements' outer s, or in no orbital, as between the atoms. Most metals' empty p shells aren't projected on, so their neighbours' counts and shares take in part of that weight.", "The empty d shell of Sr is projected on for the shares, and not for the counts.", "The d shell of Sr is wide enough to take in part of the neighbours' states, so its weight at the Fermi level can be too high.", "These states are calculated without spin–orbit coupling, which would split Sb 5p."], "caution": "The crystal's structure or ground state is in some doubt; see the notes after the results.", "values": {"filled_shells": {"Cu 3d": {"electrons_per_atom": 9.8, "centre_eV": -3.11, "lower_mark_eV": -3.8, "upper_mark_eV": -2.2}, "Sb 5s": {"electrons_per_atom": 1.7, "centre_eV": -9.68, "lower_mark_eV": -10.2, "upper_mark_eV": -6.4}, "Sb 5p": {"electrons_per_atom": 4.6, "centre_eV": -2.69, "lower_mark_eV": -4.8, "upper_mark_eV": -0.9}}, "states_at_the_fermi_level_per_eV_per_atom": 0.21, "mean_states_per_eV_per_atom_in_ranges_from_the_fermi_level": {"−1.5 to 0 eV": 0.4, "−0.3 to 0 eV": 0.15, "0 to 0.3 eV": 0.29, "0 to 1.5 eV": 0.34}, "shares_at_the_fermi_level_percent": {"Sr 4d": 46, "Sb 5p": 21, "Cu 3d": 7, "the rest": 25}, "states_at_the_fermi_level_per_eV_per_atom_of_its_element": {"Sr 4d": 0.29, "Cu 3d": 0.044, "Sb 5s": 0.003, "Sb 5p": 0.13}}, "structure": {"cell": {"a": 4.444, "c": 4.551}, "sites": [["Sr", "1a", 0, 0, 0], ["Cu", "1d", "1/3", "2/3", 0.5], ["Sb", "1f", "2/3", "1/3", 0.5]], "relaxed_in": "r²SCAN+rVV10", "starting_structure": "a calculated one from the Alexandria database"}, "ground_state": {"method": "r²SCAN+rVV10", "program": "our DFT code", "energy_above_hull_meV_per_atom": 36, "magnetic_order": "none"}, "notes_on_the_results": {"notes": ["Within 1.5 eV of the Fermi level the density of states, per eV and atom and averaged over about 0.1 eV, is highest (0.76) at the lower end of that range. Within 1.5 eV of the Fermi level it is lowest (0.14) at −0.20 eV.", "The remaining notes are on the crystal's structure and ground state.", "The crystal lies 36 meV per atom above another structure of this formula, one from the Materials Project in space group P6_3/mmc."]}, "run_times": {"this_property": ["Our DFT code, r²SCAN+rVV10 single point with density of states, 2 runs (3 atoms, 648 k-points, 4,335-point k-mesh for the density of states): 28 to 30 s each on 4 vCPUs (AMD EPYC).", "Of these, the runs added for the analysis of the shells (methods run: r²SCAN+rVV10) used 1.9 vCPU-minutes.", "Of these, the runs added for the analysis of the Fermi level (methods run: r²SCAN+rVV10) used 2.0 vCPU-minutes.", "A calculation may also rest on runs that weren't added for it."]}}